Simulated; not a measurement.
{"material": "amorphous Al₀.₉B₀.₁O₁.₅ on GaN", "family": "amorphous insulators on GaN and silicon carbide", "design": {"channel": "GaN", "host": "Al", "guest": "B", "share": 0.1, "nitrogen": 0}, "what": "one periodic stack of amorphous Al₀.₉B₀.₁O₁.₅ and GaN(0001), with two interfaces", "formula": "Al47Ga120B5H18N120O87", "method": "Quenched from the melt with the learned potential PET-MAD, and partly relaxed in r²SCAN with the channel's inner planes held. The barriers use this stack's line-up, HSE06 edges for the channel, and dielectric-dependent PBE0 edges for the vibrating glass. The channel is two mirrored halves, whose backs are capped with hydrogen and face each other across a gap.", "check_against_measurements": {"summary": "Barriers for holes were compared with 18 photoemission values from three groups, mostly of simple oxides on GaN. A change of insulator within one group's values was 0.63 eV off, against 1.03 eV for predicting no change, but among the metal oxides alone it was hardly better than predicting no change. Barriers for electrons failed the same check (1.6 eV off, no better than no change), and oxynitrides, the interface's own dipole and the other properties are unchecked.", "properties": {"barrier for holes": {"bar": "missed, with an error in a change of 0.63 eV, where 0.5 was allowed and predicting no change gives 1.03", "least_change_taken_as_resolved": "0.65 eV"}}, "failed": {"barrier for electrons": "an error in a change of 1.63 eV, against a bar of 0.50 and 1.60 for predicting no change"}}, "known_limit": "Against 12 measured cases on GaN and SiC, ten of this method's conduction edges were within about 0.8 eV, as often high as low. MgO's was about 3 eV too low, and that of an oxide of Al and Ti 1.5 eV too high. So a change in the barrier for electrons between insulators was no better than predicting none.", "caveats": ["By our own rule, a cell is partly crystallised if its cations' strongest Bragg peak is over half a perfect crystal's. Glassy ones have 0.15 to 0.4 of it, and some lie between.", "The hybrid's gaps of these glasses can miss those of real films by about 2 eV either way. Silica's is 9.9 eV against a measured 8.9 (Afanas'ev and Stesmans, 2000), and MgO's barriers on GaN are 2.3 eV for holes and 0.1 for electrons, against a measured 1.2 and 2.8 (Supardan and colleagues, 2019)."], "against_photoemission": "This very pair wasn't compared. In the check's Al₂O₃ on GaN, the insulator's conduction edge over the channel's valence edge is 0.13 eV above the median of 3 series of measurements (whose values span 0.8 eV), and the barrier for holes is within 0.1 eV of the median of 2 series of measurements (whose values span 0.8 eV). This design may miss by another amount.", "quench_ps": 13.8, "partly_crystallised": false, "strongest_bragg_peak_of_the_cations": 0.18, "barriers_ev": {"electrons": 3.009, "holes": 1.205}, "r2scan_gap_at_one_k_point_ev": 1.755, "largest_force_left_ev_angstrom": 0.062, "structure_from_learned_potential": {"lattice_angstrom": [[9.567, 5.524, 0.0], [-9.567, 5.524, 0.0], [0.0, 0.0, 45.45]], "sites_fractional": [["Ga", 0.0035, 0.5084, 0.6162], ["Ga", 0.1727, 0.8433, 0.6195], ["Ga", 0.0097, 0.0027, 0.6205], ["Ga", 0.1637, 0.3349, 0.6178], ["Ga", 0.338, 0.669, 0.6171], ["Ga", 0.3211, 0.1495, 0.6166], ["Ga", 0.4967, 0.4951, 0.6167], ["Ga", 0.6714, 0.8297, 0.6154], ["Ga", 0.5016, 0.9954, 0.6165], ["Ga", 0.6655, 0.3243, 0.6154], ["Ga", 0.8267, 0.6601, 0.6155], ["Ga", 0.8295, 0.1586, 0.6171], ["N", 0.1705, 0.6706, 0.6033], ["N", 0.3388, 0.9948, 0.6013], ["N", 0.1652, 0.1708, 0.6031], ["N", 0.3316, 0.4982, 0.6034], ["N", 0.5066, 0.8333, 0.6027], ["N", 0.4942, 0.3234, 0.6053], ["N", 0.6618, 0.6592, 0.6016], ["N", 0.8403, 0.9984, 0.6032], ["N", 0.6662, 0.1605, 0.6021], ["N", 0.8309, 0.4952, 0.6024], ["N", 0.9977, 0.8292, 0.6054], ["N", 0.9947, 0.3338, 0.6049], ["Ga", 0.1677, 0.668, 0.5605], ["Ga", 0.3338, 0.9986, 0.5594], ["Ga", 0.1657, 0.167, 0.5604], ["Ga", 0.3328, 0.4998, 0.5604], ["Ga", 0.5009, 0.8336, 0.5599], ["Ga", 0.4987, 0.3316, 0.5606], ["Ga", 0.6659, 0.6659, 0.5593], ["Ga", 0.8351, 1.0, 0.5605], ["Ga", 0.6664, 0.1651, 0.5596], ["Ga", 0.8334, 0.4995, 0.5596], ["Ga", 0.0006, 0.8337, 0.5612], ["Ga", 0.9991, 0.3333, 0.5608], ["N", 0.0, 0.5, 0.5461], ["N", 0.1667, 0.8333, 0.5461], ["N", 0.0, 0.0, 0.5461], ["N", 0.1667, 0.3333, 0.5461], ["N", 0.3333, 0.6667, 0.5461], ["N", 0.3333, 0.1667, 0.5461], ["N", 0.5, 0.5, 0.5461], ["N", 0.6667, 0.8333, 0.5461], ["N", 0.5, 0.0, 0.5461], ["N", 0.6667, 0.3333, 0.5461], ["N", 0.8333, 0.6667, 0.5461], ["N", 0.8333, 0.1667, 0.5461], ["Ga", 0.0, 0.5, 0.503], ["Ga", 0.1667, 0.8333, 0.503], ["Ga", 0.0, 0.0, 0.503], ["Ga", 0.1667, 0.3333, 0.503], ["Ga", 0.3333, 0.6667, 0.503], ["Ga", 0.3333, 0.1667, 0.503], ["Ga", 0.5, 0.5, 0.503], ["Ga", 0.6667, 0.8333, 0.503], ["Ga", 0.5, 0.0, 0.503], ["Ga", 0.6667, 0.3333, 0.503], ["Ga", 0.8333, 0.6667, 0.503], ["Ga", 0.8333, 0.1667, 0.503], ["N", 0.1667, 0.6667, 0.489], ["N", 0.3333, 1.0, 0.489], ["N", 0.1667, 0.1667, 0.489], ["N", 0.3333, 0.5, 0.489], ["N", 0.5, 0.8333, 0.489], ["N", 0.5, 0.3333, 0.489], ["N", 0.6667, 0.6667, 0.489], ["N", 0.8333, 1.0, 0.489], ["N", 0.6667, 0.1667, 0.489], ["N", 0.8333, 0.5, 0.489], ["N", 0.0, 0.8333, 0.489], ["N", 1.0, 0.3333, 0.489], ["Ga", 0.1667, 0.6667, 0.4459], ["Ga", 0.3333, 1.0, 0.4459], ["Ga", 0.1667, 0.1667, 0.4459], ["Ga", 0.3333, 0.5, 0.4459], ["Ga", 0.5, 0.8333, 0.4459], ["Ga", 0.5, 0.3333, 0.4459], ["Ga", 0.6667, 0.6667, 0.4459], ["Ga", 0.8333, 1.0, 0.4459], ["Ga", 0.6667, 0.1667, 0.4459], ["Ga", 0.8333, 0.5, 0.4459], ["Ga", 0.0, 0.8333, 0.4459], ["Ga", 1.0, 0.3333, 0.4459], ["N", 0.0, 0.5, 0.4318], ["N", 0.1667, 0.8333, 0.4318], ["N", 0.0, 0.0, 0.4318], ["N", 0.1667, 0.3333, 0.4318], ["N", 0.3333, 0.6667, 0.4318], ["N", 0.3333, 0.1667, 0.4318], ["N", 0.5, 0.5, 0.4318], ["N", 0.6667, 0.8333, 0.4318], ["N", 0.5, 0.0, 0.4318], ["N", 0.6667, 0.3333, 0.4318], ["N", 0.8333, 0.6667, 0.4318], ["N", 0.8333, 0.1667, 0.4318], ["Ga", 0.0, 0.5, 0.3888], ["Ga", 0.1667, 0.8333, 0.3888], ["Ga", 0.0, 0.0, 0.3888], ["Ga", 0.1667, 0.3333, 0.3888], ["Ga", 0.3333, 0.6667, 0.3888], ["Ga", 0.3333, 0.1667, 0.3888], ["Ga", 0.5, 0.5, 0.3888], ["Ga", 0.6667, 0.8333, 0.3888], ["Ga", 0.5, 0.0, 0.3888], ["Ga", 0.6667, 0.3333, 0.3888], ["Ga", 0.8333, 0.6667, 0.3888], ["Ga", 0.8333, 0.1667, 0.3888], ["N", 0.1667, 0.6667, 0.3747], ["N", 0.3333, 1.0, 0.3747], ["N", 0.1667, 0.1667, 0.3747], ["N", 0.3333, 0.5, 0.3747], ["N", 0.5, 0.8333, 0.3747], ["N", 0.5, 0.3333, 0.3747], ["N", 0.6667, 0.6667, 0.3747], ["N", 0.8333, 1.0, 0.3747], ["N", 0.6667, 0.1667, 0.3747], ["N", 0.8333, 0.5, 0.3747], ["N", 0.0, 0.8333, 0.3747], ["N", 1.0, 0.3333, 0.3747], ["H", 0.3333, 1.0, 0.3522], ["H", 0.1667, 0.1667, 0.3522], ["H", 0.3333, 0.5, 0.3522], ["H", 0.5, 0.8333, 0.3522], ["H", 0.6667, 0.6667, 0.3522], ["H", 0.6667, 0.1667, 0.3522], ["H", 0.8333, 0.5, 0.3522], ["H", 0.0, 0.8333, 0.3522], ["H", 1.0, 0.3333, 0.3522], ["Ga", 0.0093, 0.5045, 0.9996], ["Ga", 0.1671, 0.8321, 0.0018], ["Ga", 0.0022, 0.0026, 0.0032], ["Ga", 0.1717, 0.3383, 0.001], ["Ga", 0.3387, 0.666, 0.9987], ["Ga", 0.3305, 0.1666, 0.999], ["Ga", 0.5088, 0.5006, 0.0016], ["Ga", 0.6718, 0.8377, 0.0009], ["Ga", 0.4996, 0.0091, 0.9959], ["Ga", 0.6677, 0.3311, 0.0009], ["Ga", 0.8387, 0.6751, 0.0024], ["Ga", 0.8386, 0.168, 0.9996], ["N", 0.1752, 0.6693, 0.0147], ["N", 0.3345, 0.0024, 0.0134], ["N", 0.1695, 0.1712, 0.0148], ["N", 0.3409, 0.5024, 0.0144], ["N", 0.5021, 0.8405, 0.011], ["N", 0.4982, 0.3297, 0.0143], ["N", 0.6705, 0.6704, 0.0157], ["N", 0.8343, 0.001, 0.0156], ["N", 0.6678, 0.1645, 0.0132], ["N", 0.8379, 0.5028, 0.0127], ["N", 0.0059, 0.8377, 0.0165], ["N", 0.0044, 0.3378, 0.0142], ["Ga", 0.1681, 0.6667, 0.0573], ["Ga", 0.3343, 0.0008, 0.0567], ["Ga", 0.1678, 0.1677, 0.0575], ["Ga", 0.3343, 0.5005, 0.0573], ["Ga", 0.4998, 0.8348, 0.0559], ["Ga", 0.4991, 0.3324, 0.0573], ["Ga", 0.6671, 0.6673, 0.058], ["Ga", 0.8331, 0.0002, 0.0578], ["Ga", 0.6664, 0.1653, 0.0565], ["Ga", 0.8343, 0.5002, 0.0568], ["Ga", 0.001, 0.834, 0.0585], ["Ga", 0.0004, 0.3339, 0.0571], ["N", 0.0, 0.5, 0.0712], ["N", 0.1667, 0.8333, 0.0712], ["N", 0.0, 0.0, 0.0712], ["N", 0.1667, 0.3333, 0.0712], ["N", 0.3333, 0.6667, 0.0712], ["N", 0.3333, 0.1667, 0.0712], ["N", 0.5, 0.5, 0.0712], ["N", 0.6667, 0.8333, 0.0712], ["N", 0.5, 0.0, 0.0712], ["N", 0.6667, 0.3333, 0.0712], ["N", 0.8333, 0.6667, 0.0712], ["N", 0.8333, 0.1667, 0.0712], ["Ga", 0.0, 0.5, 0.1143], ["Ga", 0.1667, 0.8333, 0.1143], ["Ga", 0.0, 0.0, 0.1143], ["Ga", 0.1667, 0.3333, 0.1143], ["Ga", 0.3333, 0.6667, 0.1143], ["Ga", 0.3333, 0.1667, 0.1143], ["Ga", 0.5, 0.5, 0.1143], ["Ga", 0.6667, 0.8333, 0.1143], ["Ga", 0.5, 0.0, 0.1143], ["Ga", 0.6667, 0.3333, 0.1143], ["Ga", 0.8333, 0.6667, 0.1143], ["Ga", 0.8333, 0.1667, 0.1143], ["N", 0.1667, 0.6667, 0.1284], ["N", 0.3333, 1.0, 0.1284], ["N", 0.1667, 0.1667, 0.1284], ["N", 0.3333, 0.5, 0.1284], ["N", 0.5, 0.8333, 0.1284], ["N", 0.5, 0.3333, 0.1284], ["N", 0.6667, 0.6667, 0.1284], ["N", 0.8333, 1.0, 0.1284], ["N", 0.6667, 0.1667, 0.1284], ["N", 0.8333, 0.5, 0.1284], ["N", 0.0, 0.8333, 0.1284], ["N", 1.0, 0.3333, 0.1284], ["Ga", 0.1667, 0.6667, 0.1714], ["Ga", 0.3333, 1.0, 0.1714], ["Ga", 0.1667, 0.1667, 0.1714], ["Ga", 0.3333, 0.5, 0.1714], ["Ga", 0.5, 0.8333, 0.1714], ["Ga", 0.5, 0.3333, 0.1714], ["Ga", 0.6667, 0.6667, 0.1714], ["Ga", 0.8333, 1.0, 0.1714], ["Ga", 0.6667, 0.1667, 0.1714], ["Ga", 0.8333, 0.5, 0.1714], ["Ga", 0.0, 0.8333, 0.1714], ["Ga", 1.0, 0.3333, 0.1714], ["N", 0.0, 0.5, 0.1855], ["N", 0.1667, 0.8333, 0.1855], ["N", 0.0, 0.0, 0.1855], ["N", 0.1667, 0.3333, 0.1855], ["N", 0.3333, 0.6667, 0.1855], ["N", 0.3333, 0.1667, 0.1855], ["N", 0.5, 0.5, 0.1855], ["N", 0.6667, 0.8333, 0.1855], ["N", 0.5, 0.0, 0.1855], ["N", 0.6667, 0.3333, 0.1855], ["N", 0.8333, 0.6667, 0.1855], ["N", 0.8333, 0.1667, 0.1855], ["Ga", 0.0, 0.5, 0.2286], ["Ga", 0.1667, 0.8333, 0.2286], ["Ga", 0.0, 0.0, 0.2286], ["Ga", 0.1667, 0.3333, 0.2286], ["Ga", 0.3333, 0.6667, 0.2286], ["Ga", 0.3333, 0.1667, 0.2286], ["Ga", 0.5, 0.5, 0.2286], ["Ga", 0.6667, 0.8333, 0.2286], ["Ga", 0.5, 0.0, 0.2286], ["Ga", 0.6667, 0.3333, 0.2286], ["Ga", 0.8333, 0.6667, 0.2286], ["Ga", 0.8333, 0.1667, 0.2286], ["N", 0.1667, 0.6667, 0.2427], ["N", 0.3333, 1.0, 0.2427], ["N", 0.1667, 0.1667, 0.2427], ["N", 0.3333, 0.5, 0.2427], ["N", 0.5, 0.8333, 0.2427], ["N", 0.5, 0.3333, 0.2427], ["N", 0.6667, 0.6667, 0.2427], ["N", 0.8333, 1.0, 0.2427], ["N", 0.6667, 0.1667, 0.2427], ["N", 0.8333, 0.5, 0.2427], ["N", 0.0, 0.8333, 0.2427], ["N", 1.0, 0.3333, 0.2427], ["H", 0.3333, 1.0, 0.2651], ["H", 0.1667, 0.1667, 0.2651], ["H", 0.3333, 0.5, 0.2651], ["H", 0.5, 0.8333, 0.2651], ["H", 0.6667, 0.6667, 0.2651], ["H", 0.6667, 0.1667, 0.2651], ["H", 0.8333, 0.5, 0.2651], ["H", 0.0, 0.8333, 0.2651], ["H", 1.0, 0.3333, 0.2651], ["O", 0.7334, 0.238, 0.9158], ["Al", 0.8198, 0.9793, 0.6732], ["O", 0.3585, 0.9342, 0.7594], ["Al", 0.4044, 0.4059, 0.6868], ["O", 0.5299, 0.386, 0.7074], ["Al", 0.877, 0.5739, 0.8885], ["O", 0.0627, 0.4221, 0.6974], ["Al", 0.9313, 0.9957, 0.7357], ["O", 0.9617, 0.5005, 0.8685], ["O", 0.5085, 0.0899, 0.8952], ["O", 0.7657, 0.6658, 0.7104], ["Al", 0.093, 0.979, 0.8389], ["Al", 0.9033, 0.3805, 0.8336], ["O", 0.2089, 0.0207, 0.6457], ["Al", 0.3754, 0.788, 0.7475], ["Al", 0.6545, 0.462, 0.9404], ["Al", 0.0922, 0.8245, 0.7942], ["O", 0.082, 0.827, 0.7556], ["O", 0.4613, 0.0396, 0.955], ["Al", 0.8259, 0.0499, 0.8332], ["O", 0.2061, 0.2831, 0.8265], ["O", 0.0238, 0.3778, 0.9179], ["Al", 0.3968, 0.6644, 0.6904], ["O", 0.5082, 0.5113, 0.6575], ["Al", 0.6227, 0.9257, 0.7813], ["Al", 0.9139, 0.3693, 0.7166], ["O", 0.8088, 0.4465, 0.7075], ["Al", 0.9364, 0.7295, 0.7309], ["Al", 0.6143, 0.2646, 0.8286], ["O", 0.5035, 0.2941, 0.8515], ["O", 0.4292, 0.7172, 0.8586], ["O", 0.7114, 0.8172, 0.6551], ["Al", 0.3604, 0.9575, 0.8048], ["O", 0.9535, 0.8271, 0.8125], ["O", 0.8813, 0.2106, 0.8132], ["B", 0.574, 0.5348, 0.7827], ["O", 0.2761, 0.1308, 0.9579], ["O", 0.9881, 0.5595, 0.6575], ["O", 0.0412, 0.7155, 0.9069], ["O", 0.1014, 0.1581, 0.909], ["Al", 0.6899, 0.1304, 0.882], ["O", 0.1572, 0.8253, 0.9606], ["Al", 0.6689, 0.6597, 0.6751], ["O", 0.8388, 0.1094, 0.8956], ["O", 0.1482, 0.3399, 0.658], ["O", 0.072, 0.3721, 0.8496], ["O", 0.4957, 0.0107, 0.658], ["Al", 0.5263, 0.6585, 0.9455], ["Al", 0.0842, 0.4567, 0.8832], ["Al", 0.882, 0.1992, 0.7744], ["O", 0.5384, 0.6361, 0.9095], ["O", 0.5438, 0.1382, 0.707], ["Al", 0.1872, 0.6053, 0.795], ["O", 0.2447, 0.5064, 0.8135], ["Al", 0.2338, 0.973, 0.7401], ["O", 0.3674, 0.7011, 0.6558], ["B", 0.1156, 0.8391, 0.8917], ["O", 0.3555, 0.6281, 0.9586], ["Al", 0.994, 0.6631, 0.9446], ["O", 0.2989, 0.2226, 0.6861], ["O", 0.2494, 0.1107, 0.8602], ["O", 0.7752, 0.099, 0.6566], ["Al", 0.8099, 0.4816, 0.6705], ["O", 0.2958, 0.4775, 0.6966], ["O", 0.8779, 0.7202, 0.9627], ["O", 0.7308, 0.5555, 0.8724], ["O", 0.668, 0.9975, 0.8539], ["Al", 0.6849, 0.4834, 0.7313], ["O", 0.2831, 0.9929, 0.7009], ["O", 0.0049, 0.5067, 0.8029], ["O", 0.5435, 0.343, 0.9134], ["O", 0.8548, 0.1606, 0.9612], ["Al", 0.3345, 0.2852, 0.8478], ["O", 0.5956, 0.5657, 0.7524], ["O", 0.6355, 0.319, 0.9617], ["O", 0.2094, 0.9951, 0.8073], ["Al", 0.6629, 0.1828, 0.7371], ["O", 0.8328, 0.8283, 0.7557], ["Al", 0.1794, 0.49, 0.9397], ["O", 0.2394, 0.9458, 0.9053], ["B", 0.0684, 0.685, 0.6739], ["O", 0.5588, 0.5267, 0.9615], ["Al", 0.5626, 0.4319, 0.879], ["O", 0.3714, 0.7937, 0.7079], ["Al", 0.3592, 0.0479, 0.8737], ["Al", 0.8619, 0.4624, 0.7788], ["Al", 0.8542, 0.8578, 0.9456], ["Al", 0.1381, 0.166, 0.9451], ["O", 0.7022, 0.3121, 0.6559], ["Al", 0.4932, 0.8748, 0.8435], ["Al", 0.9498, 0.0364, 0.8909], ["O", 0.4065, 0.4384, 0.8703], ["O", 0.6965, 0.0927, 0.7652], ["Al", 0.6611, 0.1511, 0.6763], ["O", 0.2491, 0.5501, 0.902], ["O", 0.991, 0.022, 0.662], ["O", 0.8489, 0.5815, 0.7557], ["O", 0.7786, 0.6087, 0.6552], ["O", 0.6473, 0.6398, 0.8018], ["O", 0.6804, 0.813, 0.9601], ["O", 0.5529, 0.8059, 0.7523], ["Al", 0.3475, 0.8964, 0.6804], ["O", 0.7904, 0.9337, 0.7103], ["O", 0.7586, 0.3902, 0.8097], ["Al", 0.6628, 0.7429, 0.7332], ["O", 0.7588, 0.9285, 0.8031], ["B", 0.177, 0.3882, 0.8287], ["O", 0.4922, 0.1494, 0.8016], ["O", 0.4864, 0.8892, 0.8045], ["O", 0.9963, 0.0104, 0.9628], ["O", 0.0689, 0.9874, 0.7176], ["O", 0.7825, 0.1982, 0.7082], ["Al", 0.4178, 0.1935, 0.7093], ["Al", 0.411, 0.5949, 0.8831], ["O", 0.8965, 0.3503, 0.7555], ["O", 0.1869, 0.7867, 0.6599], ["Al", 0.8001, 0.7943, 0.7952], ["O", 0.5521, 0.6753, 0.7012], ["O", 0.9575, 0.0244, 0.851], ["O", 0.0599, 0.5498, 0.9598], ["O", 0.7349, 0.2567, 0.8539], ["O", 0.0773, 0.8487, 0.8648], ["B", 0.1604, 0.408, 0.6832], ["O", 0.3463, 0.1598, 0.7462], ["O", 0.4903, 0.399, 0.791], ["O", 0.244, 0.6313, 0.7591], ["O", 0.0287, 0.7063, 0.7001], ["Al", 0.152, 0.0465, 0.6814], ["Al", 0.4736, 0.2513, 0.7739], ["Al", 0.5713, 0.1984, 0.929], ["O", 0.2072, 0.7689, 0.806], ["Al", 0.284, 0.9804, 0.9438], ["O", 0.1793, 0.3377, 0.9597], ["O", 0.3926, 0.9613, 0.8459], ["O", 0.8277, 0.5323, 0.9271], ["Al", 0.8743, 0.2225, 0.9264], ["O", 0.6341, 0.3166, 0.7529], ["O", 0.8839, 0.8776, 0.9092], ["O", 0.9752, 0.138, 0.7568]]}, "structure_after_r2scan": {"lattice_angstrom": [[9.567, 5.524, 0.0], [-9.567, 5.524, 0.0], [0.0, 0.0, 45.45]], "sites_fractional": [["Ga", 0.0022, 0.5087, 0.6164], ["Ga", 0.1716, 0.8437, 0.6199], ["Ga", 0.0074, 0.0031, 0.6206], ["Ga", 0.1624, 0.3353, 0.6176], ["Ga", 0.3363, 0.6682, 0.617], ["Ga", 0.3192, 0.1496, 0.617], ["Ga", 0.4952, 0.4954, 0.6169], ["Ga", 0.6696, 0.8295, 0.6157], ["Ga", 0.4998, 0.9953, 0.6168], ["Ga", 0.6646, 0.3247, 0.6156], ["Ga", 0.825, 0.6601, 0.6158], ["Ga", 0.8277, 0.1586, 0.6175], ["N", 0.1691, 0.6709, 0.6034], ["N", 0.3371, 0.9951, 0.6014], ["N", 0.1637, 0.1708, 0.6031], ["N", 0.3305, 0.498, 0.6031], ["N", 0.5053, 0.8336, 0.6027], ["N", 0.4931, 0.3235, 0.6054], ["N", 0.6607, 0.6596, 0.6017], ["N", 0.8383, 0.9985, 0.6032], ["N", 0.6647, 0.1605, 0.6022], ["N", 0.8298, 0.4957, 0.6024], ["N", 0.9967, 0.8296, 0.6055], ["N", 0.993, 0.3339, 0.6049], ["Ga", 0.1675, 0.668, 0.5607], ["Ga", 0.3338, 0.9987, 0.5596], ["Ga", 0.1656, 0.1671, 0.5605], ["Ga", 0.3328, 0.4998, 0.5604], ["Ga", 0.5009, 0.8338, 0.5602], ["Ga", 0.4984, 0.3316, 0.5609], ["Ga", 0.6658, 0.666, 0.5595], ["Ga", 0.8349, 0.0001, 0.5606], ["Ga", 0.6662, 0.1651, 0.5598], ["Ga", 0.8333, 0.4996, 0.5598], ["Ga", 0.0004, 0.8337, 0.5614], ["Ga", 0.9988, 0.3333, 0.5609], ["N", 0.0, 0.5, 0.5461], ["N", 0.1667, 0.8333, 0.5461], ["N", 0.0, 0.0, 0.5461], ["N", 0.1667, 0.3333, 0.5461], ["N", 0.3333, 0.6667, 0.5461], ["N", 0.3333, 0.1667, 0.5461], ["N", 0.5, 0.5, 0.5461], ["N", 0.6667, 0.8333, 0.5461], ["N", 0.5, 0.0, 0.5461], ["N", 0.6667, 0.3333, 0.5461], ["N", 0.8333, 0.6667, 0.5461], ["N", 0.8333, 0.1667, 0.5461], ["Ga", 0.0, 0.5, 0.503], ["Ga", 0.1667, 0.8333, 0.503], ["Ga", 0.0, 0.0, 0.503], ["Ga", 0.1667, 0.3333, 0.503], ["Ga", 0.3333, 0.6667, 0.503], ["Ga", 0.3333, 0.1667, 0.503], ["Ga", 0.5, 0.5, 0.503], ["Ga", 0.6667, 0.8333, 0.503], ["Ga", 0.5, 0.0, 0.503], ["Ga", 0.6667, 0.3333, 0.503], ["Ga", 0.8333, 0.6667, 0.503], ["Ga", 0.8333, 0.1667, 0.503], ["N", 0.1667, 0.6667, 0.489], ["N", 0.3333, 1.0, 0.489], ["N", 0.1667, 0.1667, 0.489], ["N", 0.3333, 0.5, 0.489], ["N", 0.5, 0.8333, 0.489], ["N", 0.5, 0.3333, 0.489], ["N", 0.6667, 0.6667, 0.489], ["N", 0.8333, 1.0, 0.489], ["N", 0.6667, 0.1667, 0.489], ["N", 0.8333, 0.5, 0.489], ["N", 0.0, 0.8333, 0.489], ["N", 1.0, 0.3333, 0.489], ["Ga", 0.1667, 0.6667, 0.4459], ["Ga", 0.3333, 1.0, 0.4459], ["Ga", 0.1667, 0.1667, 0.4459], ["Ga", 0.3333, 0.5, 0.4459], ["Ga", 0.5, 0.8333, 0.4459], ["Ga", 0.5, 0.3333, 0.4459], ["Ga", 0.6667, 0.6667, 0.4459], ["Ga", 0.8333, 1.0, 0.4459], ["Ga", 0.6667, 0.1667, 0.4459], ["Ga", 0.8333, 0.5, 0.4459], ["Ga", 0.0, 0.8333, 0.4459], ["Ga", 1.0, 0.3333, 0.4459], ["N", 0.0, 0.5, 0.4318], ["N", 0.1667, 0.8333, 0.4318], ["N", 0.0, 0.0, 0.4318], ["N", 0.1667, 0.3333, 0.4318], ["N", 0.3333, 0.6667, 0.4318], ["N", 0.3333, 0.1667, 0.4318], ["N", 0.5, 0.5, 0.4318], ["N", 0.6667, 0.8333, 0.4318], ["N", 0.5, 0.0, 0.4318], ["N", 0.6667, 0.3333, 0.4318], ["N", 0.8333, 0.6667, 0.4318], ["N", 0.8333, 0.1667, 0.4318], ["Ga", 0.0, 0.5, 0.3888], ["Ga", 0.1667, 0.8333, 0.3888], ["Ga", 0.0, 0.0, 0.3888], ["Ga", 0.1667, 0.3333, 0.3888], ["Ga", 0.3333, 0.6667, 0.3888], ["Ga", 0.3333, 0.1667, 0.3888], ["Ga", 0.5, 0.5, 0.3888], ["Ga", 0.6667, 0.8333, 0.3888], ["Ga", 0.5, 0.0, 0.3888], ["Ga", 0.6667, 0.3333, 0.3888], ["Ga", 0.8333, 0.6667, 0.3888], ["Ga", 0.8333, 0.1667, 0.3888], ["N", 0.1667, 0.6667, 0.3747], ["N", 0.3333, 1.0, 0.3747], ["N", 0.1667, 0.1667, 0.3747], ["N", 0.3333, 0.5, 0.3747], ["N", 0.5, 0.8333, 0.3747], ["N", 0.5, 0.3333, 0.3747], ["N", 0.6667, 0.6667, 0.3747], ["N", 0.8333, 1.0, 0.3747], ["N", 0.6667, 0.1667, 0.3747], ["N", 0.8333, 0.5, 0.3747], ["N", 0.0, 0.8333, 0.3747], ["N", 1.0, 0.3333, 0.3747], ["H", 0.3333, 1.0, 0.3522], ["H", 0.1667, 0.1667, 0.3522], ["H", 0.3333, 0.5, 0.3522], ["H", 0.5, 0.8333, 0.3522], ["H", 0.6667, 0.6667, 0.3522], ["H", 0.6667, 0.1667, 0.3522], ["H", 0.8333, 0.5, 0.3522], ["H", 0.0, 0.8333, 0.3522], ["H", 1.0, 0.3333, 0.3522], ["Ga", 0.0077, 0.5049, 0.9993], ["Ga", 0.1661, 0.8327, 0.0015], ["Ga", 0.0009, 0.0027, 0.0029], ["Ga", 0.1703, 0.3385, 0.0006], ["Ga", 0.3368, 0.6662, 0.9985], ["Ga", 0.3291, 0.1668, 0.9988], ["Ga", 0.5072, 0.501, 0.0014], ["Ga", 0.6702, 0.8381, 0.0006], ["Ga", 0.4982, 0.0096, 0.9957], ["Ga", 0.6661, 0.3315, 0.0005], ["Ga", 0.8372, 0.6758, 0.0022], ["Ga", 0.8371, 0.1683, 0.9993], ["N", 0.1739, 0.6699, 0.0145], ["N", 0.3335, 0.003, 0.0133], ["N", 0.1683, 0.1715, 0.0146], ["N", 0.3395, 0.5027, 0.0143], ["N", 0.5006, 0.8406, 0.011], ["N", 0.497, 0.3302, 0.0142], ["N", 0.6692, 0.6709, 0.0157], ["N", 0.8332, 0.0014, 0.0154], ["N", 0.6665, 0.1653, 0.0131], ["N", 0.8365, 0.5034, 0.0126], ["N", 0.0049, 0.8383, 0.0163], ["N", 0.0032, 0.3383, 0.014], ["Ga", 0.168, 0.6669, 0.0571], ["Ga", 0.3341, 0.0008, 0.0565], ["Ga", 0.1676, 0.1678, 0.0573], ["Ga", 0.3341, 0.5004, 0.0571], ["Ga", 0.4996, 0.8349, 0.0557], ["Ga", 0.4989, 0.3325, 0.0571], ["Ga", 0.667, 0.6674, 0.0578], ["Ga", 0.8329, 0.0002, 0.0576], ["Ga", 0.6661, 0.1654, 0.0563], ["Ga", 0.8341, 0.5003, 0.0566], ["Ga", 0.001, 0.8341, 0.0583], ["Ga", 0.0003, 0.3339, 0.0569], ["N", 0.0, 0.5, 0.0712], ["N", 0.1667, 0.8333, 0.0712], ["N", 0.0, 0.0, 0.0712], ["N", 0.1667, 0.3333, 0.0712], ["N", 0.3333, 0.6667, 0.0712], ["N", 0.3333, 0.1667, 0.0712], ["N", 0.5, 0.5, 0.0712], ["N", 0.6667, 0.8333, 0.0712], ["N", 0.5, 0.0, 0.0712], ["N", 0.6667, 0.3333, 0.0712], ["N", 0.8333, 0.6667, 0.0712], ["N", 0.8333, 0.1667, 0.0712], ["Ga", 0.0, 0.5, 0.1143], ["Ga", 0.1667, 0.8333, 0.1143], ["Ga", 0.0, 0.0, 0.1143], ["Ga", 0.1667, 0.3333, 0.1143], ["Ga", 0.3333, 0.6667, 0.1143], ["Ga", 0.3333, 0.1667, 0.1143], ["Ga", 0.5, 0.5, 0.1143], ["Ga", 0.6667, 0.8333, 0.1143], ["Ga", 0.5, 0.0, 0.1143], ["Ga", 0.6667, 0.3333, 0.1143], ["Ga", 0.8333, 0.6667, 0.1143], ["Ga", 0.8333, 0.1667, 0.1143], ["N", 0.1667, 0.6667, 0.1284], ["N", 0.3333, 1.0, 0.1284], ["N", 0.1667, 0.1667, 0.1284], ["N", 0.3333, 0.5, 0.1284], ["N", 0.5, 0.8333, 0.1284], ["N", 0.5, 0.3333, 0.1284], ["N", 0.6667, 0.6667, 0.1284], ["N", 0.8333, 1.0, 0.1284], ["N", 0.6667, 0.1667, 0.1284], ["N", 0.8333, 0.5, 0.1284], ["N", 0.0, 0.8333, 0.1284], ["N", 1.0, 0.3333, 0.1284], ["Ga", 0.1667, 0.6667, 0.1714], ["Ga", 0.3333, 1.0, 0.1714], ["Ga", 0.1667, 0.1667, 0.1714], ["Ga", 0.3333, 0.5, 0.1714], ["Ga", 0.5, 0.8333, 0.1714], ["Ga", 0.5, 0.3333, 0.1714], ["Ga", 0.6667, 0.6667, 0.1714], ["Ga", 0.8333, 1.0, 0.1714], ["Ga", 0.6667, 0.1667, 0.1714], ["Ga", 0.8333, 0.5, 0.1714], ["Ga", 0.0, 0.8333, 0.1714], ["Ga", 1.0, 0.3333, 0.1714], ["N", 0.0, 0.5, 0.1855], ["N", 0.1667, 0.8333, 0.1855], ["N", 0.0, 0.0, 0.1855], ["N", 0.1667, 0.3333, 0.1855], ["N", 0.3333, 0.6667, 0.1855], ["N", 0.3333, 0.1667, 0.1855], ["N", 0.5, 0.5, 0.1855], ["N", 0.6667, 0.8333, 0.1855], ["N", 0.5, 0.0, 0.1855], ["N", 0.6667, 0.3333, 0.1855], ["N", 0.8333, 0.6667, 0.1855], ["N", 0.8333, 0.1667, 0.1855], ["Ga", 0.0, 0.5, 0.2286], ["Ga", 0.1667, 0.8333, 0.2286], ["Ga", 0.0, 0.0, 0.2286], ["Ga", 0.1667, 0.3333, 0.2286], ["Ga", 0.3333, 0.6667, 0.2286], ["Ga", 0.3333, 0.1667, 0.2286], ["Ga", 0.5, 0.5, 0.2286], ["Ga", 0.6667, 0.8333, 0.2286], ["Ga", 0.5, 0.0, 0.2286], ["Ga", 0.6667, 0.3333, 0.2286], ["Ga", 0.8333, 0.6667, 0.2286], ["Ga", 0.8333, 0.1667, 0.2286], ["N", 0.1667, 0.6667, 0.2427], ["N", 0.3333, 1.0, 0.2427], ["N", 0.1667, 0.1667, 0.2427], ["N", 0.3333, 0.5, 0.2427], ["N", 0.5, 0.8333, 0.2427], ["N", 0.5, 0.3333, 0.2427], ["N", 0.6667, 0.6667, 0.2427], ["N", 0.8333, 1.0, 0.2427], ["N", 0.6667, 0.1667, 0.2427], ["N", 0.8333, 0.5, 0.2427], ["N", 0.0, 0.8333, 0.2427], ["N", 1.0, 0.3333, 0.2427], ["H", 0.3333, 1.0, 0.2651], ["H", 0.1667, 0.1667, 0.2651], ["H", 0.3333, 0.5, 0.2651], ["H", 0.5, 0.8333, 0.2651], ["H", 0.6667, 0.6667, 0.2651], ["H", 0.6667, 0.1667, 0.2651], ["H", 0.8333, 0.5, 0.2651], ["H", 0.0, 0.8333, 0.2651], ["H", 1.0, 0.3333, 0.2651], ["O", 0.7301, 0.2392, 0.9154], ["Al", 0.8161, 0.9791, 0.6736], ["O", 0.3587, 0.9362, 0.7592], ["Al", 0.4006, 0.4078, 0.6873], ["O", 0.5278, 0.3878, 0.7071], ["Al", 0.8735, 0.5743, 0.8886], ["O", 0.0546, 0.4183, 0.6965], ["Al", 0.9252, 0.9955, 0.7357], ["O", 0.9581, 0.5018, 0.8684], ["O", 0.5048, 0.0917, 0.8949], ["O", 0.7629, 0.6676, 0.7103], ["Al", 0.0904, 0.9816, 0.8386], ["Al", 0.9012, 0.3824, 0.8334], ["O", 0.208, 0.0231, 0.6463], ["Al", 0.3739, 0.789, 0.7476], ["Al", 0.651, 0.4624, 0.9401], ["Al", 0.0893, 0.8251, 0.7944], ["O", 0.0802, 0.8292, 0.7556], ["O", 0.459, 0.0397, 0.9547], ["Al", 0.824, 0.0526, 0.8331], ["O", 0.2029, 0.2843, 0.8261], ["O", 0.02, 0.378, 0.9177], ["Al", 0.3926, 0.6652, 0.6904], ["O", 0.5039, 0.5106, 0.6575], ["Al", 0.6203, 0.9281, 0.7814], ["Al", 0.9095, 0.369, 0.7168], ["O", 0.8058, 0.447, 0.7076], ["Al", 0.9343, 0.734, 0.7308], ["Al", 0.6128, 0.2677, 0.8285], ["O", 0.5015, 0.2967, 0.8513], ["O", 0.428, 0.7202, 0.8592], ["O", 0.7089, 0.8168, 0.6553], ["Al", 0.3582, 0.959, 0.8049], ["O", 0.9507, 0.8289, 0.8122], ["O", 0.8792, 0.2126, 0.8131], ["B", 0.5706, 0.5368, 0.7827], ["O", 0.2732, 0.1303, 0.9578], ["O", 0.9861, 0.5629, 0.6571], ["O", 0.0372, 0.7169, 0.9067], ["O", 0.0988, 0.1556, 0.9087], ["Al", 0.6869, 0.132, 0.8817], ["O", 0.155, 0.826, 0.9604], ["Al", 0.665, 0.6589, 0.6754], ["O", 0.8364, 0.1109, 0.8954], ["O", 0.1467, 0.3412, 0.6575], ["O", 0.0694, 0.3736, 0.8496], ["O", 0.4926, 0.0119, 0.6581], ["Al", 0.5227, 0.6583, 0.9453], ["Al", 0.0805, 0.4577, 0.883], ["Al", 0.8791, 0.2012, 0.7744], ["O", 0.5348, 0.6346, 0.9094], ["O", 0.538, 0.1381, 0.7068], ["Al", 0.1865, 0.6073, 0.7952], ["O", 0.2443, 0.5104, 0.8142], ["Al", 0.2333, 0.9742, 0.741], ["O", 0.3648, 0.6965, 0.6555], ["B", 0.1121, 0.8406, 0.8915], ["O", 0.3523, 0.6277, 0.9584], ["Al", 0.9914, 0.6642, 0.9445], ["O", 0.2941, 0.2243, 0.6868], ["O", 0.2474, 0.1126, 0.8597], ["O", 0.771, 0.0982, 0.6567], ["Al", 0.8085, 0.4833, 0.6708], ["O", 0.2902, 0.4784, 0.6966], ["O", 0.8759, 0.722, 0.9626], ["O", 0.7277, 0.557, 0.8728], ["O", 0.6653, 0.9994, 0.8537], ["Al", 0.6824, 0.4848, 0.7314], ["O", 0.2781, 0.9951, 0.7017], ["O", 0.0041, 0.5088, 0.8029], ["O", 0.5402, 0.3443, 0.9131], ["O", 0.8497, 0.1603, 0.9609], ["Al", 0.3322, 0.2868, 0.8472], ["O", 0.5924, 0.5665, 0.7523], ["O", 0.6319, 0.3193, 0.9614], ["O", 0.2069, 0.9969, 0.8069], ["Al", 0.6561, 0.182, 0.7372], ["O", 0.8287, 0.8287, 0.7556], ["Al", 0.1756, 0.4896, 0.9393], ["O", 0.2359, 0.9471, 0.9051], ["B", 0.0672, 0.6874, 0.674], ["O", 0.5558, 0.5269, 0.9614], ["Al", 0.5592, 0.4334, 0.8788], ["O", 0.3696, 0.7962, 0.7078], ["Al", 0.3552, 0.0483, 0.8735], ["Al", 0.8622, 0.4666, 0.7789], ["Al", 0.8509, 0.8583, 0.9454], ["Al", 0.1355, 0.1657, 0.9447], ["O", 0.702, 0.3135, 0.6559], ["Al", 0.4904, 0.8765, 0.8436], ["Al", 0.946, 0.0365, 0.8907], ["O", 0.4034, 0.4398, 0.8698], ["O", 0.6933, 0.0947, 0.7651], ["Al", 0.6581, 0.1522, 0.6766], ["O", 0.2457, 0.5499, 0.9019], ["O", 0.9873, 0.0231, 0.6617], ["O", 0.8469, 0.5835, 0.7554], ["O", 0.7735, 0.6071, 0.6551], ["O", 0.6443, 0.6429, 0.8016], ["O", 0.6773, 0.8128, 0.9598], ["O", 0.551, 0.8082, 0.7523], ["Al", 0.3459, 0.9028, 0.6814], ["O", 0.7834, 0.9333, 0.7105], ["O", 0.7563, 0.3925, 0.8093], ["Al", 0.6587, 0.7433, 0.7333], ["O", 0.7575, 0.9322, 0.8028], ["B", 0.1751, 0.3903, 0.8288], ["O", 0.4901, 0.1514, 0.8017], ["O", 0.4842, 0.8906, 0.8047], ["O", 0.9934, 0.0109, 0.9625], ["O", 0.058, 0.9823, 0.7169], ["O", 0.7773, 0.1983, 0.7084], ["Al", 0.4141, 0.1964, 0.7099], ["Al", 0.4079, 0.5955, 0.883], ["O", 0.8938, 0.3523, 0.7555], ["O", 0.1878, 0.7889, 0.6602], ["Al", 0.7973, 0.797, 0.7952], ["O", 0.5471, 0.6738, 0.7013], ["O", 0.9547, 0.0262, 0.8509], ["O", 0.0573, 0.5502, 0.9596], ["O", 0.7327, 0.2586, 0.8536], ["O", 0.0744, 0.8506, 0.8645], ["B", 0.1561, 0.4083, 0.6828], ["O", 0.3421, 0.1611, 0.7466], ["O", 0.4862, 0.401, 0.7912], ["O", 0.2431, 0.6323, 0.7592], ["O", 0.0253, 0.708, 0.6999], ["Al", 0.1474, 0.0474, 0.6819], ["Al", 0.4698, 0.2532, 0.7743], ["Al", 0.5678, 0.1995, 0.9285], ["O", 0.2054, 0.7708, 0.8057], ["Al", 0.2817, 0.9804, 0.9434], ["O", 0.1753, 0.3369, 0.9594], ["O", 0.3884, 0.9613, 0.8458], ["O", 0.8246, 0.533, 0.9272], ["Al", 0.8702, 0.2231, 0.9261], ["O", 0.6276, 0.3162, 0.7525], ["O", 0.8788, 0.8777, 0.9089], ["O", 0.9707, 0.1388, 0.7565]]}, "definitions": "The barrier for holes is the channel's valence edge less the insulator's, and that for electrons is the insulator's conduction edge less the channel's. By our own rule, the glass's valence edge passes over one filled level for every 20 anions, which in oxides usually puts it 0.2 to 0.7 eV under the highest, and with nitrogen can put it further. Its conduction edge passes over up to as many empty levels that are spread over fewer than ten atoms.", "run_times": ["r²SCAN and HSE06 on the channel's crystal (4 atoms): 11 s on 16 vCPUs (Intel Xeon).", "melt, quench and vibrations of the glass with PET-MAD, 6 runs (125 atoms): 1,231 to 2,042 s each on 4 vCPUs (AMD EPYC, Intel Xeon).", "r²SCAN relaxation of the glass in the DFT code, 6 runs (125 atoms): 107 to 1,003 s each on 16 vCPUs (AMD EPYC, Intel Xeon).", "levels of the glass in the DFT code, once with HSE06 and twice with dielectric-dependent PBE0, 6 runs (125 atoms): 132 to 288 s each on 16 vCPUs (AMD EPYC, Intel Xeon).", "melt and quench of the insulator on the channel with PET-MAD, 10 runs (307 atoms): 722 to 2,619 s each on 16 vCPUs (AMD EPYC, Intel Xeon).", "r²SCAN relaxation of the stack in the DFT code, 10 runs (397 atoms): 293 to 1,126 s each on 16 vCPUs (AMD EPYC, Intel Xeon)."]}